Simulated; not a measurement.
{"formula": "Y2IrGa", "space_group": "P4/mmm", "property": "electric field gradients and quadrupole couplings", "method": {"name": "r²SCAN", "program": "dft", "known_error": "These runs use's own PAW data, which differ from the ground state's."}, "notes": ["The gradients are for atoms at rest. Vzz is the tensor's principal value of largest size. A coupling is the size of eQVzz/h, for the isotope's tabulated quadrupole moment Q (Stone, IAEA, INDC(NDS)-0833, 2021).", "Spin–orbit coupling is left out, which can move the gradients at and beside Ir. In our tests it moved some heavy elements' by next to nothing, and Bi's in Bi₂Se₃ by over half."], "caution": "Some of these results are doubtful; see the notes after them.", "values": {"sites": {"Y": {"Vzz_1e21_V_per_m2": 5.0, "asymmetry": 0.69}, "Ir": {"Vzz_1e21_V_per_m2": 5.89, "asymmetry": 0.0, "Vzz_axis": "along c", "isotope": "191Ir", "quadrupole_coupling_size_MHz": 116, "highest_NQR_line_MHz": 58.1}, "Ga": {"Vzz_1e21_V_per_m2": -1.8, "asymmetry": 0.0, "isotope": "69Ga", "quadrupole_coupling_size_MHz": 7.45, "highest_NQR_line_MHz": 3.72}}}, "structure": {"cell": {"a": 4.894, "c": 3.534}, "sites": [["Y", "2e", 0, 0.5, 0.5], ["Ir", "1a", 0, 0, 0], ["Ga", "1c", 0.5, 0.5, 0]], "relaxed_in": "r²SCAN", "starting_structure": "a calculated one from the Alexandria database"}, "ground_state": {"method": "r²SCAN", "program": "dft", "energy_above_hull_meV_per_atom": 108, "magnetic_order": "none"}, "notes_on_the_results": {"notes": ["By Löwdin's projections in the DFT code, Ir's d orbitals hold 8.11 electrons, and dxy + dx²−y² − (dxz + dyz)/2 − dz² is −0.02, with z along the axis of Vzz. These counts move charge from anions to cations, so they compare only between sites with like neighbours, and to about 0.03 electron. A positive imbalance makes Vzz more positive, but uneven p orbitals, which aren't counted, often outweigh it.", "The gradient at Ir is less sure than the known error says.", "At Y and Ga, a coarser mesh of k-points may change the gradient by up to a quarter, or by 0.04 × 10²¹ V/m² where it is small.", "The remaining notes are on the crystal's structure and ground state.", "Another structure of this formula, one from Alexandria in space group P2_1/m, lies 72 meV per atom below the crystal."]}, "run_times": {"this_property": ["r²SCAN single point with electric field gradients (4 atoms, 11,264 k-points): 1.7 min on 4 vCPUs (Intel Xeon).", "r²SCAN single point with electric field gradients on a coarser k-mesh as a check (4 atoms, 4,608 k-points): 78 s on 4 vCPUs (Intel Xeon).", "r²SCAN single point (4 atoms, 2,560 k-points): 29 s on 4 vCPUs (Intel Xeon).", "Together these used 14 vCPU-minutes."]}}